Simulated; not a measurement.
{"formula": "Mg8Pt2Cu", "space_group": "Immm", "property": "plasma frequency and Fermi velocity", "method": {"name": "r²SCAN", "program": "The DFT code and BoltzTraP2 26.3.1", "known_error": "In our tests on 28 metals, its plasma frequencies missed the measured ones by 13% in the median and were mostly too high, most of all in the magnets Fe and FeSn, at 1.7 and 2.6 times the measured."}, "notes": ["BoltzTraP2 interpolated the bands from 1156 irreducible k-points. The sums over the Fermi surface are at 300 K, without spin–orbit coupling. The plasma frequency is Drude's, unscreened. All electrons are taken to have one mean free path λ, which isn't calculated. Correlations that make electrons heavier are left out."], "structure": {"cell": {"a": 4.384, "b": 7.42, "c": 12.343}, "sites": [["Mg", "4g", 0, 0.3148, 0], ["Mg", "4i", 0, 0, 0.1425], ["Mg", "8l", 0, 0.2168, 0.3399], ["Pt", "4j", 0.5, 0, 0.3057], ["Cu", "2b", 0, 0.5, 0.5]], "relaxed_in": "r²SCAN", "starting_structure": "a calculated one from the Alexandria database"}, "values": {"plasma_frequency_eV": 5.6, "rms_fermi_velocity_1e5_m_per_s": 8.18, "resistivity_times_mean_free_path_1e-16_ohm_m2": 13.5, "lowest_plasma_frequency_eV": 4.58, "highest_plasma_frequency_eV": 6.33, "resistivity_times_mean_free_path_along_best_axis_1e-16_ohm_m2": 11.3, "resistivity_times_mean_free_path_along_worst_axis_1e-16_ohm_m2": 18.6}, "ground_state": {"method": "r²SCAN", "program": "dft", "energy_above_hull_meV_per_atom": 57, "magnetic_order": "none"}, "notes_on_the_results": {"notes": ["The plasma frequency is 6.33 eV along a, 5.76 along b and 4.58 along c, with a root mean square of 5.60. On their own k-mesh, these sums have 0.33 states per eV and atom at the Fermi level.", "The resistivity times λ is 11.3 × 10⁻¹⁶ Ω m² along a, 12.4 along b and 18.6 along c, with a harmonic mean of 13.5."]}, "run_times": {"this_property": ["r²SCAN single point with band energies, 7 runs (11 atoms, 240 k-points): from 9 s (bands at 320 k-points) to 26 s (bands at 1,156 k-points) on 16 vCPUs, summing to 1.7 min.", "BoltzTraP2, band interpolation and Boltzmann transport, 4 runs (11 atoms, 6 bands): from 13 s (77 irreducible k-points) to 17 s (1,156 irreducible k-points) on 4 vCPUs (AMD EPYC), summing to 57 s.", "Together these used 30 vCPU-minutes."]}}